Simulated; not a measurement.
{"material": "amorphous Al₀.₉Ta₀.₁O₁.₆ on GaN", "family": "amorphous insulators on GaN and silicon carbide", "design": {"channel": "GaN", "host": "Al", "guest": "Ta", "share": 0.1, "nitrogen": 0}, "what": "one cell of amorphous Al₀.₉Ta₀.₁O₁.₆", "formula": "Al41Ta5O74", "method": "Quenched from the melt with the learned potential PET-MAD, which also gave the vibrations, and relaxed with its cell in r²SCAN (our DFT code). The gap with vibrations is from one snapshot, so its difference from the gap at rest is noisy. A gap is at Γ. It passes over one filled level for every 20 anions, and up to as many empty ones that are spread over fewer than ten atoms. The number of empty levels that are passed over is 2 in r²SCAN, 2 in HSE06, and in dielectric-dependent PBE0 2 at rest and 1 in the snapshot. So those four gaps may not all end on the same level. With 1 empty level passed over in each, and the same filled ones, the gaps would be 4.28, 5.45, 7.16 and 7.06 eV. Our DFT code is version 0.2.0, and VASP is version 6.6.1, in our patched build r10. PET-MAD gives forces in two ways, as the gradient of its energy and by a quicker direct prediction, which needn't agree with it. This cell was quenched with the gradient, and the glasses in the method's own check against measurements with the direct forces. The optical permittivity is from r²SCAN in VASP.", "check_against_measurements": {"summary": "Barriers for holes were compared with 18 photoemission values from three groups, mostly of simple oxides on GaN. A change of insulator within one group's values was 0.63 eV off, against 1.03 eV for predicting no change, but among the metal oxides alone it was hardly better than predicting no change. Barriers for electrons failed the same check (1.6 eV off, no better than no change), and oxynitrides, the interface's own dipole and the other properties are unchecked.", "properties": {"barrier for holes": {"bar": "missed, with an error in a change of 0.63 eV, where 0.5 was allowed and predicting no change gives 1.03", "least_change_taken_as_resolved": "0.65 eV"}}, "failed": {"barrier for electrons": "an error in a change of 1.63 eV, against a bar of 0.50 and 1.60 for predicting no change"}}, "known_limit": "Against 12 measured cases on GaN and SiC, ten of this method's conduction edges were within about 0.8 eV, as often high as low. MgO's was about 3 eV too low, and that of an oxide of Al and Ti 1.5 eV too high. So a change in the barrier for electrons between insulators was no better than predicting none.", "caveats": ["By our own rule, a cell is partly crystallised if its cations' strongest Bragg peak is over half a perfect crystal's. Glassy ones have 0.15 to 0.4 of it, and some lie between.", "The hybrid's gaps of these glasses can miss those of real films by about 2 eV either way. Silica's is 9.9 eV against a measured 8.9 (Afanas'ev and Stesmans, 2000), and MgO's barriers on GaN are 2.3 eV for holes and 0.1 for electrons, against a measured 1.2 and 2.8 (Supardan and colleagues, 2019)."], "quench_ps": 14.1, "partly_crystallised": false, "density_g_cm3": 3.716, "optical_permittivity_zz": 2.9, "gap_ev": {"r2scan": 4.452, "hse06": 5.569, "dielectric_dependent_pbe0": 7.263, "dielectric_dependent_pbe0_with_vibrations": 7.06}, "cations": {"Al": {"anions_around": 4.512, "median_bond_angstrom": 1.804}, "Ta": {"anions_around": 6.2, "median_bond_angstrom": 2.052}}, "largest_force_left_ev_angstrom": 0.044, "structure_from_learned_potential": {"lattice_angstrom": [[11.283, 0.0, 0.0], [0.0, 11.283, 0.0], [0.0, 0.0, 11.283]], "sites_fractional": [["Al", 0.597, 0.153, 0.4521], ["O", 0.3018, 0.791, 0.1653], ["Al", 0.9573, 0.4671, 0.4078], ["O", 0.9319, 0.6373, 0.9416], ["O", 0.6512, 0.2536, 0.5754], ["O", 0.4099, 0.1474, 0.9019], ["O", 0.1929, 0.5251, 0.8933], ["Al", 0.2528, 0.8698, 0.3027], ["O", 0.2777, 0.1191, 0.5339], ["Al", 0.7114, 0.085, 0.0543], ["O", 0.0896, 0.8456, 0.6835], ["Ta", 0.9895, 0.165, 0.7547], ["O", 0.452, 0.222, 0.4532], ["O", 0.1385, 0.0858, 0.7915], ["Al", 0.1632, 0.8118, 0.5529], ["O", 0.2716, 0.9195, 0.8408], ["O", 0.0963, 0.6222, 0.1093], ["O", 0.1358, 0.1553, 0.3515], ["O", 0.5094, 0.0134, 0.4953], ["O", 0.5094, 0.8685, 0.1908], ["O", 0.7764, 0.0086, 0.1754], ["O", 0.0004, 0.3701, 0.296], ["O", 0.7286, 0.0521, 0.4534], ["O", 0.8972, 0.8372, 0.3577], ["O", 0.4134, 0.6813, 0.8595], ["Al", 0.254, 0.1215, 0.9009], ["Al", 0.0587, 0.4896, 0.2014], ["O", 0.5676, 0.6894, 0.0443], ["Al", 0.6708, 0.6387, 0.1506], ["Al", 0.6643, 0.1908, 0.7197], ["Al", 0.917, 0.7786, 0.0151], ["O", 0.9607, 0.871, 0.1341], ["Al", 0.0989, 0.935, 0.0831], ["O", 0.0339, 0.3152, 0.6989], ["O", 0.6837, 0.6438, 0.8333], ["O", 0.2851, 0.2558, 0.2016], ["Al", 0.871, 0.0801, 0.5198], ["Al", 0.966, 0.4363, 0.6352], ["O", 0.5251, 0.3133, 0.0631], ["O", 0.8633, 0.4013, 0.5141], ["O", 0.796, 0.8524, 0.9396], ["Al", 0.5394, 0.9484, 0.633], ["Al", 0.4927, 0.0221, 0.1917], ["O", 0.053, 0.1871, 0.1416], ["Al", 0.3143, 0.3742, 0.2898], ["O", 0.0416, 0.7251, 0.5091], ["O", 0.9111, 0.5329, 0.7319], ["O", 0.2137, 0.5, 0.2642], ["Al", 0.0613, 0.2721, 0.0108], ["O", 0.7112, 0.0554, 0.8962], ["Al", 0.9471, 0.7861, 0.6171], ["O", 0.1871, 0.9271, 0.4545], ["O", 0.7325, 0.2192, 0.1415], ["O", 0.4717, 0.4144, 0.2829], ["Al", 0.1144, 0.9221, 0.8171], ["Al", 0.834, 0.6342, 0.8131], ["Al", 0.7103, 0.3685, 0.4852], ["Al", 0.2278, 0.6503, 0.1881], ["Al", 0.5212, 0.5369, 0.3732], ["Al", 0.4185, 0.742, 0.5231], ["O", 0.2866, 0.3788, 0.4574], ["O", 0.2017, 0.0564, 0.0354], ["Al", 0.2075, 0.1187, 0.1996], ["Al", 0.8235, 0.8627, 0.2205], ["Al", 0.5713, 0.7213, 0.8939], ["O", 0.6129, 0.2764, 0.8334], ["O", 0.0687, 0.4898, 0.5191], ["O", 0.7964, 0.7261, 0.1386], ["O", 0.0179, 0.1112, 0.5712], ["O", 0.5765, 0.7711, 0.4888], ["O", 0.3927, 0.4217, 0.8891], ["O", 0.6865, 0.4831, 0.1661], ["O", 0.5222, 0.8783, 0.8718], ["O", 0.3867, 0.82, 0.3879], ["O", 0.2679, 0.702, 0.57], ["O", 0.0662, 0.8521, 0.951], ["O", 0.2487, 0.4878, 0.6764], ["O", 0.6445, 0.4978, 0.4479], ["O", 0.9556, 0.2162, 0.9071], ["Al", 0.4438, 0.7306, 0.1342], ["O", 0.1519, 0.9648, 0.225], ["Ta", 0.6146, 0.3395, 0.1933], ["Al", 0.3843, 0.8277, 0.8048], ["Al", 0.3425, 0.5614, 0.9388], ["O", 0.1921, 0.2743, 0.917], ["O", 0.0315, 0.4201, 0.056], ["Ta", 0.7468, 0.8389, 0.4861], ["Ta", 0.2396, 0.5313, 0.5276], ["O", 0.1605, 0.7329, 0.3142], ["O", 0.8821, 0.926, 0.5686], ["O", 0.9677, 0.5843, 0.3079], ["O", 0.6892, 0.2769, 0.3554], ["O", 0.6843, 0.8923, 0.6569], ["O", 0.5818, 0.1075, 0.2873], ["O", 0.8728, 0.7752, 0.752], ["O", 0.3226, 0.2832, 0.7077], ["O", 0.8185, 0.7066, 0.5383], ["Al", 0.3854, 0.0785, 0.4266], ["Al", 0.5367, 0.0419, 0.8907], ["O", 0.5438, 0.6575, 0.2645], ["O", 0.4278, 0.8388, 0.6539], ["Al", 0.4829, 0.2941, 0.9106], ["O", 0.5555, 0.056, 0.0521], ["Al", 0.5396, 0.809, 0.3348], ["O", 0.5563, 0.0702, 0.7292], ["Al", 0.0096, 0.7297, 0.3558], ["Al", 0.34, 0.2619, 0.5598], ["Al", 0.0096, 0.2156, 0.2875], ["Al", 0.2562, 0.3816, 0.8095], ["O", 0.4071, 0.5846, 0.469], ["O", 0.8932, 0.1468, 0.3613], ["O", 0.6917, 0.8451, 0.3214], ["O", 0.9502, 0.9897, 0.803], ["O", 0.3524, 0.5999, 0.0892], ["Al", 0.0614, 0.5535, 0.9728], ["Ta", 0.7981, 0.9298, 0.795], ["O", 0.3546, 0.0356, 0.2773], ["Al", 0.75, 0.124, 0.2881], ["Al", 0.1393, 0.0752, 0.4824], ["O", 0.8199, 0.1369, 0.6855]]}, "structure_after_r2scan": {"lattice_angstrom": [[11.355, -0.017, 0.051], [-0.017, 11.201, 0.045], [0.051, 0.045, 11.224]], "sites_fractional": [["Al", 0.5972, 0.1543, 0.4532], ["O", 0.3047, 0.7919, 0.1656], ["Al", 0.9567, 0.4673, 0.406], ["O", 0.9313, 0.6365, 0.9426], ["O", 0.6507, 0.2544, 0.5765], ["O", 0.4102, 0.1468, 0.9019], ["O", 0.1942, 0.5264, 0.8924], ["Al", 0.2557, 0.8712, 0.3026], ["O", 0.2769, 0.1195, 0.5328], ["Al", 0.7125, 0.0865, 0.0537], ["O", 0.0879, 0.8445, 0.684], ["Ta", 0.989, 0.1651, 0.7536], ["O", 0.4528, 0.2226, 0.4538], ["O", 0.1373, 0.0863, 0.7888], ["Al", 0.1622, 0.8109, 0.5534], ["O", 0.2705, 0.923, 0.84], ["O", 0.0987, 0.6238, 0.1072], ["O", 0.1357, 0.156, 0.3497], ["O", 0.5102, 0.0137, 0.4973], ["O", 0.5112, 0.869, 0.1913], ["O", 0.7758, 0.0089, 0.1755], ["O", 0.0005, 0.3698, 0.2948], ["O", 0.7281, 0.0523, 0.4541], ["O", 0.8972, 0.8379, 0.3594], ["O", 0.4132, 0.6818, 0.8603], ["Al", 0.255, 0.1192, 0.8967], ["Al", 0.0597, 0.4899, 0.1997], ["O", 0.5688, 0.6903, 0.0443], ["Al", 0.6706, 0.64, 0.1512], ["Al", 0.6656, 0.1918, 0.7212], ["Al", 0.9183, 0.7778, 0.0174], ["O", 0.9617, 0.871, 0.1364], ["Al", 0.0994, 0.9347, 0.0832], ["O", 0.0347, 0.3158, 0.696], ["O", 0.6823, 0.6443, 0.8321], ["O", 0.2866, 0.2558, 0.1989], ["Al", 0.8706, 0.0801, 0.5191], ["Al", 0.964, 0.4366, 0.6342], ["O", 0.5236, 0.3144, 0.0636], ["O", 0.8619, 0.4023, 0.5136], ["O", 0.7984, 0.8519, 0.9421], ["Al", 0.5402, 0.9482, 0.6353], ["Al", 0.4939, 0.0233, 0.1924], ["O", 0.0536, 0.1859, 0.1402], ["Al", 0.3137, 0.3744, 0.2879], ["O", 0.0409, 0.7251, 0.5089], ["O", 0.9071, 0.5293, 0.7337], ["O", 0.2128, 0.4996, 0.2635], ["Al", 0.0621, 0.2715, 0.0083], ["O", 0.7125, 0.0548, 0.8954], ["Al", 0.9461, 0.7853, 0.6173], ["O", 0.1872, 0.9269, 0.4541], ["O", 0.7328, 0.2212, 0.1403], ["O", 0.4706, 0.4141, 0.2837], ["Al", 0.1131, 0.9228, 0.8167], ["Al", 0.832, 0.6317, 0.8155], ["Al", 0.7101, 0.3701, 0.4854], ["Al", 0.2288, 0.6512, 0.1874], ["Al", 0.5197, 0.5358, 0.3743], ["Al", 0.4174, 0.7413, 0.5256], ["O", 0.2854, 0.3784, 0.4562], ["O", 0.2012, 0.0562, 0.0332], ["Al", 0.207, 0.1192, 0.1972], ["Al", 0.8237, 0.8629, 0.2218], ["Al", 0.5699, 0.7214, 0.893], ["O", 0.6142, 0.2764, 0.8365], ["O", 0.0668, 0.4896, 0.5171], ["O", 0.7971, 0.7256, 0.1403], ["O", 0.0172, 0.1099, 0.5694], ["O", 0.5755, 0.7688, 0.4907], ["O", 0.3927, 0.422, 0.8881], ["O", 0.6859, 0.4837, 0.1654], ["O", 0.5207, 0.8793, 0.8727], ["O", 0.3876, 0.8206, 0.3896], ["O", 0.2668, 0.7018, 0.5717], ["O", 0.0666, 0.8509, 0.9514], ["O", 0.2452, 0.4857, 0.6745], ["O", 0.6433, 0.4989, 0.4475], ["O", 0.9555, 0.2165, 0.9068], ["Al", 0.4451, 0.7307, 0.1345], ["O", 0.1539, 0.9642, 0.2243], ["Ta", 0.6132, 0.3392, 0.1929], ["Al", 0.3828, 0.8296, 0.8073], ["Al", 0.3418, 0.5609, 0.9398], ["O", 0.1922, 0.2737, 0.9144], ["O", 0.033, 0.4201, 0.0546], ["Ta", 0.7458, 0.8365, 0.4877], ["Ta", 0.2365, 0.5316, 0.5252], ["O", 0.162, 0.7325, 0.3147], ["O", 0.8796, 0.9253, 0.5712], ["O", 0.9686, 0.5859, 0.306], ["O", 0.69, 0.2774, 0.3563], ["O", 0.6828, 0.8898, 0.6585], ["O", 0.5821, 0.1091, 0.2876], ["O", 0.8721, 0.7731, 0.753], ["O", 0.3258, 0.2821, 0.7077], ["O", 0.8179, 0.7041, 0.5404], ["Al", 0.3869, 0.0773, 0.4278], ["Al", 0.5374, 0.0432, 0.8915], ["O", 0.5431, 0.657, 0.265], ["O", 0.4275, 0.8393, 0.6558], ["Al", 0.4826, 0.2944, 0.911], ["O", 0.5572, 0.0587, 0.0522], ["Al", 0.5399, 0.8086, 0.3359], ["O", 0.5582, 0.0711, 0.7299], ["Al", 0.0109, 0.7315, 0.3543], ["Al", 0.3402, 0.2623, 0.5589], ["Al", 0.0098, 0.2145, 0.2861], ["Al", 0.258, 0.3814, 0.8084], ["O", 0.4055, 0.5835, 0.4698], ["O", 0.893, 0.1456, 0.36], ["O", 0.6918, 0.8433, 0.3228], ["O", 0.9497, 0.9892, 0.8035], ["O", 0.3535, 0.5991, 0.0902], ["Al", 0.0623, 0.555, 0.971], ["Ta", 0.7989, 0.9282, 0.7958], ["O", 0.3559, 0.0346, 0.2787], ["Al", 0.75, 0.1249, 0.2886], ["Al", 0.1397, 0.0756, 0.4815], ["O", 0.8202, 0.1385, 0.685]]}, "run_times": ["r²SCAN and HSE06 on the channel's crystal in our DFT code (4 atoms): 11 s on 16 vCPUs (Intel Xeon).", "melt and quench of the insulator on the channel with PET-MAD, 10 runs (302 atoms): 1,329 to 1,986 s each on 16 vCPUs (AMD EPYC).", "r²SCAN relaxation of the stack in our DFT code, 10 runs (392 atoms): 284 to 686 s each on 16 vCPUs (AMD EPYC, Intel Xeon).", "melt, quench and vibrations of the glass with PET-MAD, on its energy's gradient, 6 runs (120 atoms): 2,343 to 4,882 s each on 4 vCPUs (AMD EPYC, Intel Xeon).", "r²SCAN relaxation of the glass in our DFT code, 6 runs (120 atoms): 90 to 386 s each on 16 vCPUs (AMD EPYC, Intel Xeon).", "levels of the glass in our DFT code, once with HSE06 and twice with dielectric-dependent PBE0, 6 runs (120 atoms): 142 to 368 s each on 16 vCPUs (AMD EPYC)."]}